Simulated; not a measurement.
{"formula": "CaLaNi4Ge2", "space_group": "P-6m2", "property": "electric field gradients and quadrupole couplings", "method": {"name": "r²SCAN", "program": "our DFT code", "known_error": "In our tests on 74 crystals, 83 quadrupole couplings of various elements lay typically 10% from the measured ones, and within 25% four times in five, though small ones can be far off."}, "notes": ["The gradients are for atoms at rest. Vzz is the tensor's principal value of largest size. A coupling is the size of eQVzz/h, for the isotope's tabulated quadrupole moment Q (Stone, IAEA, INDC(NDS)-0833, 2021). A site's number counts its element's sites in the structure's order."], "caution": "Some of these results are doubtful; see the notes after them.", "values": {"sites": {"Ca": {"Vzz_1e21_V_per_m2": -3.13, "asymmetry": 0.0, "isotope": "43Ca", "quadrupole_coupling_size_MHz": 3.09, "highest_NQR_line_MHz": 0.661}, "La": {"Vzz_1e21_V_per_m2": -16.1, "asymmetry": 0.0, "Vzz_axis": "along c (towards a neighbouring Ni)", "isotope": "139La", "quadrupole_coupling_size_MHz": 80.2, "highest_NQR_line_MHz": 17.2}, "Ni1": {"Vzz_1e21_V_per_m2": 3.93, "asymmetry": 0.0, "isotope": "61Ni", "quadrupole_coupling_size_MHz": 15.4, "highest_NQR_line_MHz": 7.69}, "Ni2": {"Vzz_1e21_V_per_m2": 4.48, "asymmetry": 0.0, "isotope": "61Ni", "quadrupole_coupling_size_MHz": 17.5, "highest_NQR_line_MHz": 8.77}, "Ge": {"Vzz_1e21_V_per_m2": 10.8, "asymmetry": 0.0, "isotope": "73Ge", "quadrupole_coupling_size_MHz": 51.4, "highest_NQR_line_MHz": 8.57}}}, "structure": {"cell": {"a": 4.083, "c": 9.822}, "sites": [["Ca", "1a", 0, 0, 0], ["La", "1d", "1/3", "2/3", 0.5], ["Ni", "2g", 0, 0, 0.2899], ["Ni", "2h", "1/3", "2/3", 0.2076], ["Ge", "2i", "2/3", "1/3", 0.2445]], "relaxed_in": "r²SCAN", "starting_structure": "a calculated one from the Open Quantum Materials Database"}, "ground_state": {"method": "r²SCAN", "program": "our DFT code", "energy_above_hull_meV_per_atom": 25, "magnetic_order": "none"}, "notes_on_the_results": {"notes": ["The gradient at Ni1 and Ni2 is less sure than the known error says. In our repeats of gradients over 0.3 × 10²¹ V/m² that passed our other checks, our DFT code's and VASP's sizes differed by over a quarter at 17 of 48 sites of Ni and 12 of 44 of Ir, against 4% of all others.", "At Ca, Ni1, Ni2 and Ge, a coarser mesh of k-points may change the gradient by up to a quarter, or by 0.04 × 10²¹ V/m² where it is small."]}, "run_times": {"this_property": ["Our DFT code, r²SCAN single point with electric field gradients (8 atoms, 3,600 k-points): 27 s on 16 vCPUs (AMD EPYC).", "Our DFT code, r²SCAN single point with electric field gradients (8 atoms, 1,792 k-points): 45 s on 4 vCPUs (AMD EPYC).", "Together these used 10 vCPU-minutes."]}}